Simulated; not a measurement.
{"formula": "La2Zn3Ge", "space_group": "Fmmm", "property": "magnetic ground state among collinear orders", "method": {"name": "r²SCAN", "program": "dft", "known_error": "On metals with no moment on V to Ni or in an f shell in our tests, it told rightly whether a magnet has a net moment or is an antiferromagnet in 4 of 7, gave moments to 7 of 18 that have no magnetic order, and made weak magnets' moments several times too large. Its competing phases and elements may have used any of our builds. Put on one zero, their energies agreed within 0.13 meV per atom in nine of ten, but about one magnetic run in fifty ended in another state."}, "notes": ["The moments are spins alone, and a site's is that within a sphere whose radius is about 0.4 of its atom's shortest bond.", "A label such as La1 counts that element's sites, in the structure's order.", "The polarisation is averaged over about 0.1 eV."], "caution": "Some of these results are doubtful; see the notes after them.", "structure": {"cell": {"a": 8.083, "b": 8.909, "c": 15.365}, "sites": [["La", "8f", 0.25, 0.25, 0.25], ["La", "8g", 0.2465, 0, 0], ["Zn", "8i", 0, 0, 0.1664], ["Zn", "16m", 0, 0.249, 0.4173], ["Ge", "8i", 0, 0, 0.3335]], "relaxed_in": "r²SCAN", "starting_structure": "a calculated one from the Alexandria database"}, "values": {"magnetic_order": "ferromagnetic", "kind_of_order_is_decided_in_this_method": true, "net_moment_μB_per_formula_unit": 0.84, "magnetisation_T": 0.071, "site_moments_μB": {"La1": 0.12, "La2": 0.14}, "spin_polarisation_at_fermi_level_percent": 34, "list_of_orders": [{"order": "parallel spins", "energy_meV_per_magnetic_atom": 0}, {"order": "no moments", "energy_meV_per_magnetic_atom": 7.4}]}, "ground_state": {"method": "r²SCAN", "program": "dft", "energy_above_hull_meV_per_atom": 25}, "notes_on_the_results": {"notes": ["By their coarse meshes of k-points, the list's energies can be several meV off.", "DFT often gives a metal weak moments that the real one lacks, so this one's may not be real.", "This is the lowest state found from seven collinear starts. The list's distances and energies, per La, are from rougher runs with fewer k-points, on the structure relaxed from parallel spins. With the full k-points, and relaxed only where that promised a gain, the best other state lies 11.2 meV per La higher."]}}